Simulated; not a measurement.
{"formula": "K2CaYbSb2", "space_group": "P-4m2", "property": "band gap", "method": {"name": "HSE06, without phonons or spin–orbit coupling, but for the values that name the coupling", "program": "dft", "known_error": "In our tests on two compounds of divalent ytterbium, HSE06's gap without spin–orbit coupling was 0.3 and 0.85 eV narrower than the measured one."}, "notes": ["HSE06's band edges were sought on its k-mesh, at points where the ground state's bands lie at or near their edges, and where its own levels pointed to a narrower gap. So a place that symmetry doesn't fix is usually taken from those bands, and is only rough.", "The change that spin–orbit coupling makes to the gap is from HSE06 made self-consistent with it.", "HSE06 puts ytterbium's filled 4f levels too high, so a gap that starts from them is too narrow, and far too narrow with the coupling.", "Coordinates of k are in the reciprocal axes of the conventional cell.", "The remaining notes are on the crystal's structure and ground state.", "r²SCAN binds trivalent Yb too weakly, by about 0.6 eV for each Yb atom beyond its usual error, and divalent YbCl₂ by 0.4, in our tests against measurement.", "r²SCAN puts ytterbium's filled 4f states too high, so the real gap may be much wider than r²SCAN's."], "values": {"band_gap_eV": 1.82, "gap_type": "indirect", "valence_top_at": "near k = (0.25, 0.25, 0.5)", "conduction_bottom_at": "M", "least_direct_gap_eV": 1.9, "least_direct_gap_at": "M", "band_gap_with_spin_orbit_eV": 1.29, "gap_type_with_spin_orbit": "direct, or nearly so", "least_direct_gap_with_spin_orbit_eV": 1.29}, "structure": {"cell": {"a": 5.25, "c": 8.254}, "sites": [["K", "2g", 0, 0.5, 0.3665], ["Ca", "1a", 0, 0, 0], ["Yb", "1b", 0.5, 0.5, 0], ["Sb", "2g", 0, 0.5, 0.7938]], "relaxed_in": "r²SCAN+rVV10", "starting_structure": "a calculated one from the Open Quantum Materials Database"}, "ground_state": {"method": "r²SCAN+rVV10", "program": "dft", "energy_above_hull_meV_per_atom": 18, "band_gap_eV": 0.19, "band_gap_with_spin_orbit_eV": 0.0, "magnetic_order": "none"}, "notes_on_the_results": {"notes": ["The remaining notes are on the crystal's structure and ground state.", "Spin–orbit coupling takes the ground state's density of states at the Fermi level from 0.00 to 6.80 per eV per atom."]}, "run_times": {"this_property": ["HSE06 single point with band energies, 2 runs (6 atoms): 30 s (64 k-points, bands at 1 k-point) and 72 s (75 k-points, bands at 6 k-points) on 16 vCPUs (AMD EPYC).", "HSE06+SOC single point with band energies (6 atoms, 75 k-points, bands at 2 k-points): 8.7 min on 16 vCPUs (Intel Xeon).", "Together these used 2.8 vCPU-hours."]}}